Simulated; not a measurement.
{"formula": "Sc6CoCu", "space_group": "I4/mmm", "property": "relaxed structure and formation energy", "method": {"name": "r²SCAN", "program": "dft", "known_error": "On magnetic metals in our tests, it missed measured formation enthalpies by 0.08 eV per atom and volumes by 2% on average. Its competing phases and elements may have used any of our builds. Put on one zero, their energies agreed within 0.13 meV per atom in nine of ten, but about one magnetic run in fifty ended in another state."}, "notes": ["A learned potential took the relaxation's first steps, and DFT finished it. No distortion of lower symmetry was looked for, except any that an order of spins or orbitals brings, so the crystal may be unstable against one.", "The hull is built from a list of measured and predicted phases of these elements, in the same method. Most of those were relaxed by a learned potential and then loosely by DFT, which in a few left the potential's cell as it was.", "In our tests the cohesive energies of 22 transition metals missed by 0.4 eV per atom on average, and a compound carries its elements' errors in proportion.", "The states at the Fermi level are averaged over about 0.1 eV.", "A label such as Sc1 counts that element's sites, in the structure's order.", "The formation energy is relative to hcp Sc (ferromagnetic in r²SCAN, unlike the real metal; the moments lower that metal by about 40 meV per Sc atom), ferromagnetic fcc Co (lower in r²SCAN than its usual form) and fcc Cu.", "Our list of phases has no other structure of this formula, so none was compared.", "r²SCAN puts the magnetic metals Cr, Fe and Co too low in energy beside many of their compounds, so one that has been made can seem unstable, most of all where that element is among its competing phases. In our tests, the formation energies of CoSb, Co₂P, Zr₂Co, HfCo₂, FeGe, FeSi and Cr₃Si lay about 0.1 to 0.2 eV per atom above measured ones, but those of Pt's alloys with Cr or Fe (CrPt₃, FePt, FePt₃ and Fe₃Pt) lay about as far below.", "r²SCAN can give a metal moments that are too large, or that the real one lacks, and can choose the wrong order."], "caution": "Some of these results are doubtful; see the notes after them.", "structure": {"cell": {"a": 4.56, "c": 16.11}, "sites": [["Sc", "4e", 0, 0, 0.2482], ["Sc", "8g", 0, 0.5, 0.0967], ["Co", "2a", 0, 0, 0], ["Cu", "2b", 0, 0, 0.5]], "relaxed_in": "r²SCAN", "before_relaxation": {"source": "a calculated one from the Alexandria database", "space_group": "I4/mmm", "cell": {"a": 4.569, "c": 15.784}, "sites": [["Sc", "4e", 0, 0, 0.2483], ["Sc", "8g", 0, 0.5, 0.0973], ["Co", "2a", 0, 0, 0], ["Cu", "2b", 0, 0, 0.5]]}}, "values": {"formation_energy_eV_per_atom": -0.092, "energy_above_hull_meV_per_atom": 59, "cohesive_energy_eV_per_atom": 4.19, "band_gap_eV": 0.0, "states_at_fermi_level_per_eV_per_atom": 0.88, "unenhanced_sommerfeld_coefficient_mJ_per_K2_per_mol_of_atoms": 2.08, "density_g_per_cm3": 3.89, "volume_Å3_per_atom": 20.94, "magnetic_order": "antiferromagnetic", "kind_of_order_is_decided_in_this_method": true, "net_moment_μB_per_formula_unit": 0.0, "dimensions_of_bonding": 3, "is_polar": false, "nearest_neighbours_Å": {"Sc–Co": 2.76, "Sc–Cu": 2.76, "Sc–Sc": 3.11}, "neighbours": {"Sc1": "12 Sc (4 at 3.23, 4 at 3.34 and 4 at 3.38 Å) [cuboctahedron]", "Sc2": "2 Co at 2.76 Å, 2 Cu at 2.76 Å and 9 Sc at 3.11 to 3.38 Å", "Co": "8 Sc at 2.76 Å and 4 Cu at 3.22 Å", "Cu": "8 Sc at 2.76 Å and 4 Co at 3.22 Å"}, "lowest_mixture_of_other_formulas": [{"formula": "Sc2Cu", "space_group": "Pnma", "share_of_atoms": 0.375, "formation_energy_eV_per_atom": -0.205, "structure_is_by_analogy": true}, {"formula": "Sc", "share_of_atoms": 0.375}, {"formula": "ScCo", "space_group": "Pm-3m", "share_of_atoms": 0.25, "formation_energy_eV_per_atom": -0.295, "structure_is_from": "the Materials Project"}], "energy_above_that_mixture_meV_per_atom": 59}, "notes_on_the_results": {"notes": ["In its magnetic order, a distortion strains the crystal by up to 0.2% and shifts atoms by up to 0.03 Å, which is averaged out in the structure that is given."]}, "run_times": {"relaxation_and_ground_state": ["The learned potential PET-OMat, first guess at the structure, which DFT may not use (8 atoms): 7 s on 4 vCPUs (AMD EPYC).", "r²SCAN single point, 9 runs (8 atoms): from 9 s (288 k-points, light settings) to 43 s (512 k-points, spin-polarised) on 4 vCPUs, summing to 3.7 min.", "r²SCAN single point, 10 runs (spin-polarised): from 8 s (16 atoms, 144 k-points, light settings) to 1.9 min (32 atoms, 108 k-points, light settings) on 16 vCPUs (AMD EPYC), summing to 7.5 min.", "r²SCAN relaxation, 4 runs (spin-polarised): from 12 s (8 atoms, 243 k-points, 5 steps) to 1.8 min (32 atoms, 72 k-points, 5 steps) on 16 vCPUs, summing to 3.2 min.", "r²SCAN single point with band energies (32 atoms, 144 k-points, bands at 81 k-points, spin-polarised): 3.1 min on 16 vCPUs (AMD EPYC).", "Together these used 4.0 vCPU-hours."]}}